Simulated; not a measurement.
{"formula": "Ru3(CO)6Cl6·8H2O", "space_group": "P-1", "property": "orbital make-up of the electronic states", "method": {"name": "r²SCAN+rVV10, with Löwdin's projections of the states", "program": "our DFT code", "known_error": "In our tests on 61 crystals, our DFT code and VASP agreed within 0.05 eV on a centre and 1 point on a share nine times in ten, but another choice of orbitals often changes a share by 10 to 60% of itself, and typically moves a centre by 0.1 eV, or by 0.3 for an early metal's d and 0.7 for a metal's p."}, "notes": ["Our DFT code projects the states on free atoms' orbitals, made orthogonal by Löwdin's method, and our own script averages over energy, so counts and shares are approximate.", "A shell's centre is the mean energy of the middle 80% of its filled states, over all its element's atoms, and its marks are the means around their 10% and 90% points. Its count includes its share of the bonds, so a formally empty shell has one too.", "Energies are from the valence-band top, and states are counted down to −12 eV. A shell may have gaps between its marks, so its centre is a mean and needn't be a level. Weight in a distant band can pull a mark far out, and the centre too.", "The shares of the highest filled and the lowest empty state are means over any states that are degenerate with them. Those within 0.3 eV can differ, since a flatter band nearby can outweigh that state.", "The rest of the states lies in shells that aren't named, such as most elements' outer s, or in no orbital, as between the atoms. Most metals' empty p shells aren't projected on, so their neighbours' counts and shares take in part of that weight."], "caution": "Some of these results are doubtful; see the notes after them.", "values": {"filled_shells": {"Ru 4d": {"electrons_per_atom": 6.8, "centre_eV": -4.21, "lower_mark_eV": -9.3, "upper_mark_eV": -0.1}, "H 1s": {"electrons_per_atom": 0.4, "centre_eV": -9.95, "lower_mark_eV": -10.9, "upper_mark_eV": -6.5}, "C 2p": {"electrons_per_atom": 2.0, "centre_eV": -8.68, "lower_mark_eV": -10.1, "upper_mark_eV": -7.0}, "O 2p": {"electrons_per_atom": 4.7, "centre_eV": -7.82, "lower_mark_eV": -10.9, "upper_mark_eV": -4.7}, "Cl 3p": {"electrons_per_atom": 5.5, "centre_eV": -4.11, "lower_mark_eV": -5.5, "upper_mark_eV": -2.9}}, "shares_within_0.3_eV_of_the_valence_band_top_percent": {"Ru 4d": 89, "O 2p": 8, "H 1s": 1, "the rest": 1}, "shares_within_0.3_eV_of_the_conduction_band_bottom_percent": {"Ru 4d": 28, "C 2p": 26, "Cl 3p": 16, "O 2p": 12, "H 1s": 1, "the rest": 18}, "shares_of_the_highest_filled_state_percent": {"Ru 4d": 88, "O 2p": 10, "H 1s": 1, "the rest": 1}, "shares_of_the_lowest_empty_state_percent": {"Ru 4d": 27, "C 2p": 26, "Cl 3p": 14, "O 2p": 12, "H 1s": 1, "the rest": 19}}, "structure": {"cell": {"a": 6.123, "b": 6.997, "c": 14.688, "alpha": 89.56, "beta": 99.67, "gamma": 116.13}, "sites": [["Ru", "1a", 0, 0, 0], ["Ru", "2i", 0.2504, 0.3793, 0.6727], ["H", "2i", 0.057, 0.031, 0.1812], ["H", "2i", 0.0946, 0.499, 0.1227], ["H", "2i", 0.2772, 0.3492, 0.9236], ["H", "2i", 0.2295, 0.7467, 0.0172], ["H", "2i", 0.2923, 0.4041, 0.0274], ["H", "2i", 0.3298, 0.8946, 0.9351], ["H", "2i", 0.322, 0.164, 0.1608], ["H", "2i", 0.3727, 0.6594, 0.1471], ["C", "2i", 0.097, 0.7888, 0.3406], ["C", "2i", 0.2153, 0.5955, 0.6046], ["C", "2i", 0.2655, 0.24, 0.5669], ["O", "2i", 0.1703, 0.0326, 0.1413], ["O", "2i", 0.1915, 0.7235, 0.5617], ["O", "2i", 0.2405, 0.5766, 0.0952], ["O", "2i", 0.1933, 0.8319, 0.9678], ["O", "2i", 0.2938, 0.2962, 0.9849], ["O", "2i", 0.3032, 0.8978, 0.3509], ["O", "2i", 0.2825, 0.1592, 0.5034], ["Cl", "2i", 0.2721, 0.567, 0.8155], ["Cl", "2i", 0.2959, 0.1019, 0.766], ["Cl", "2i", 0.3039, 0.4199, 0.3078]], "relaxed_in": "r²SCAN+rVV10", "starting_structure": "a measured one from the Crystallography Open Database"}, "ground_state": {"method": "r²SCAN+rVV10", "program": "our DFT code", "energy_above_hull_meV_per_atom": 42, "magnetic_order": "none"}, "notes_on_the_results": {"notes": ["What a shell has below the lowest energy that is counted, as in the 2s bands of N, O and F, is left out, so its count can be short. That limit may run through a band here, so the marks and centres of H 1s, C 2p and O 2p may depend on it.", "The remaining notes are on the crystal's structure and ground state.", "Its volume ends 6% smaller than in the measured structure from which it began. The calculation leaves out thermal and zero-point expansion.", "In our tests on crystals of molecules, so narrow a gap in r²SCAN+rVV10 was typically 25 to 40% narrower than HSE06's."]}, "run_times": {"this_property": ["Our DFT code, r²SCAN+rVV10 single point with density of states (45 atoms, 90 k-points, 360-point k-mesh for the density of states): 2.5 min on 16 vCPUs (Intel Xeon)."]}}